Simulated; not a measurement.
{"formula": "Ba2RuO5", "space_group": "P4/mmm", "property": "band gap", "method": {"name": "HSE06, without phonons or spin–orbit coupling", "program": "dft", "known_error": "In our one test on a magnet of a 4d or 5d metal HSE06's gap was about 2 eV wider than the measured one, and in 44 magnetic insulators of 3d metals it missed by 0.7 eV on average."}, "notes": ["Whether the gap is direct is judged in the zone of the magnetic cell, which is twice as large as the crystal's primitive cell and folds its bands.", "The remaining notes are on the crystal's structure and ground state.", "Without a U, r²SCAN can turn an insulating oxide or halide with moments into a metal.", "r²SCAN can give a metal moments that are too large, or that the real one lacks, and can choose the wrong order."], "caution": "Some of these results are doubtful; see the notes after them.", "structure": {"cell": {"a": 5.884, "c": 3.845}, "sites": [["Ba", "2e", 0, 0.5, 0.5], ["Ru", "1a", 0, 0, 0], ["O", "1b", 0, 0, 0.5], ["O", "4j", 0.2277, 0.2277, 0]], "relaxed_in": "r²SCAN", "starting_structure": "a calculated one from the Open Quantum Materials Database"}, "values": {"band_gap_eV": 1.01, "gap_type": "indirect", "least_direct_gap_eV": 1.35}, "ground_state": {"method": "r²SCAN", "program": "dft", "energy_above_hull_meV_per_atom": 72, "band_gap_eV": 0.0, "magnetic_order": "antiferromagnetic"}, "notes_on_the_results": {"notes": ["HSE06 can hold up moments and open a false gap in a compound of a 4d or 5d metal that is really a metal, as many ruthenates and molybdates are.", "The structure was relaxed as a metal's, since r²SCAN leaves it no gap.", "The remaining notes are on the crystal's structure and ground state.", "The ground state leaves out spin–orbit coupling, which is strong on Ru, and can change or remove the moments, and with them the order and any gap."]}, "run_times": {"this_property": ["HSE06 single point (16 atoms, 4×4×4 k-mesh, spin-polarised): 35 s on 16 vCPUs (AMD EPYC)."]}}